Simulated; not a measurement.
{"formula": "Bi3CmRu4O14", "space_group": "R-3m", "property": "relaxed structure and formation energy", "method": {"name": "r²SCAN", "program": "dft", "known_error": "On compounds of Pa to Cm in our tests, with or without rVV10, it missed over 50 measured formation enthalpies by 0.07 to 0.08 eV per atom and 147 volumes by 2.2% on average."}, "notes": ["DFT took every step of the relaxation. No distortion of lower symmetry was looked for, except any that an order of spins or orbitals brings, so the crystal may be unstable against one.", "The values with spin–orbit coupling rest on a further run, with no atom moved and the spins started along c. All the others leave it out. With Pa to Cm we haven't tested the coupling's effect on the formation energy against measurement, and it can differ much between functionals and between programs.", "The hull is built from a list of measured and predicted phases of these elements, in the same method. Most of those were relaxed by a learned potential and then loosely by DFT, which in a few left the potential's cell as it was.", "In our tests the cohesive energies of 22 transition metals missed by 0.4 eV per atom on average, and a compound carries its elements' errors in proportion.", "In our tests the cohesive energies of Th to Cm missed by up to 1 eV per atom.", "Without spin–orbit coupling, which lowers free atoms of Tl, Pb, Bi and Po, the cohesive energy is too high.", "The density takes Cm's mass number as 247.", "The states at the Fermi level are averaged over about 0.1 eV.", "A label such as Ru1 counts that element's sites, in the structure's order.", "Our list of phases has no other structure of this formula, so none was compared.", "Nearly all the compounds of Cm from which the hull is built are copies of like elements' compounds, so a missing competing phase is likelier than usual.", "Curium has no stable isotope, so this crystal is radioactive.", "Without a U, r²SCAN can turn an insulating oxide or halide with moments into a metal.", "The magnetic orders were compared without spin–orbit coupling, which is strong on Ru, and can change which is lowest.", "r²SCAN can give a metal moments that are too large, or that the real one lacks, and can choose the wrong order."], "caution": "Some of these results are doubtful; see the notes after them.", "structure": {"cell": {"a": 7.279, "c": 18.022}, "sites": [["Bi", "9d", 0.5, 0, 0.5], ["Cm", "3a", 0, 0, 0], ["Ru", "3b", 0, 0, 0.5], ["Ru", "9e", 0.5, 0, 0], ["O", "6c", 0, 0, 0.124], ["O", "18h", 0.1356, 0.8644, 0.6938], ["O", "18h", 0.1349, 0.8651, 0.4426]], "relaxed_in": "r²SCAN", "before_relaxation": {"source": "a guess, made by putting other elements into another crystal's structure, with its cell estimated from like compounds, by learned potentials and a fit to DFT's volumes", "space_group": "R-3m", "cell": {"a": 7.261, "c": 17.943}, "sites": [["Bi", "9d", 0.5, 0, 0.5], ["Cm", "3a", 0, 0, 0], ["Ru", "3b", 0, 0, 0.5], ["Ru", "9e", 0.5, 0, 0], ["O", "6c", 0, 0, 0.1231], ["O", "18h", 0.1352, 0.8648, 0.694], ["O", "18h", 0.1357, 0.8643, 0.4431]]}}, "values": {"formation_energy_eV_per_atom": -1.49, "energy_above_hull_meV_per_atom": 8, "cohesive_energy_eV_per_atom": 4.93, "band_gap_eV": 0.0, "states_at_fermi_level_per_eV_per_atom": 0.26, "unenhanced_sommerfeld_coefficient_mJ_per_K2_per_mol_of_atoms": 0.61, "density_g_per_cm3": 9.05, "volume_Å3_per_atom": 12.53, "magnetic_order": "ferrimagnetic", "kind_of_order_is_decided_in_this_method": false, "net_moment_μB_per_formula_unit": 6.63, "formation_energy_with_spin_orbit_eV_per_atom": -1.425, "band_gap_with_spin_orbit_eV": 0.0, "states_at_fermi_level_with_spin_orbit_per_eV_per_atom": 0.26, "dimensions_of_bonding": 3, "is_polar": false, "nearest_neighbours_Å": {"Ru–O": 1.99, "Cm–O": 2.23, "Bi–O": 2.24}, "neighbours": {"Bi": "8 O (2 at 2.24, 2 at 2.54 and 4 at 2.55 Å, the nearest two 180° apart)", "Cm": "8 O (2 at 2.23 and 6 at 2.54 Å, the nearest two 180° apart)", "Ru1 and Ru2": "6 O at 1.99 to 2.01 Å [RuO₆ octahedron, angles 83 to 97°]", "O1": "1 Cm at 2.23 Å and 3 Bi at 2.24 Å", "O2": "2 Ru at 2.00 Å (131° apart), 1 Cm at 2.54 Å and 1 Bi at 2.54 Å", "O3": "2 Ru at 1.99 and 2.01 Å (133° apart) and 2 Bi at 2.55 Å"}, "shortest_distances_of_other_pairs_Å": {"Bi–Bi": 3.64, "Bi–Ru": 3.64, "Cm–Ru": 3.64, "Ru–Ru": 3.64, "Bi–Cm": 3.67}, "lowest_mixture_of_other_formulas": [{"formula": "RuO2", "space_group": "P4_2/mnm", "share_of_atoms": 0.484, "formation_energy_eV_per_atom": -1.193, "structure_is_from": "the Materials Project"}, {"formula": "Bi2O3", "space_group": "P2_1/c", "share_of_atoms": 0.341, "formation_energy_eV_per_atom": -1.284, "structure_is_from": "the Materials Project"}, {"formula": "Cm5Ru2O12", "space_group": "C2/m", "share_of_atoms": 0.173, "formation_energy_eV_per_atom": -2.798, "structure_is_by_analogy": true}, {"formula": "Ru", "share_of_atoms": 0.002}], "energy_above_that_mixture_meV_per_atom": 8}, "notes_on_the_results": {"notes": ["Through its 8 O, Bi shares edges with 4 Bi, 2 Cm and 6 Ru. Through its 8 O, Cm shares edges with 6 Bi and 6 Ru. Through its 6 O, Ru1 shares edges with 6 Bi, and corners with 6 Ru (Ru–O–Ru 133°). Through its 6 O, Ru2 shares edges with 4 Bi and 2 Cm, and corners with 6 Ru (Ru–O–Ru 131 to 133°).", "The formation energy is relative to rhombohedral Bi, antiferromagnetic distorted double hcp Cm, hcp Ru and O₂ molecules.", "The relaxed crystal is itself among the listed phases, one built by analogy with a form of SmBi₃Ru₄O₁₄.", "The magnetic order is undecided, since the lowest states are too close to rank with confidence.", "In its magnetic order, a distortion shifts atoms by up to 0.02 Å, which is averaged out in the structure that is given."]}, "run_times": {"relaxation_and_ground_state": ["r²SCAN single point (22 atoms, 50 k-points, spin-polarised): 3.9 min on 4 vCPUs (Intel Xeon).", "r²SCAN single point, 14 runs (spin-polarised): from 17 s (22 atoms, 5×5×5 k-mesh, light settings) to 2.1 min (22 atoms, 7×7×7 k-mesh) on 16 vCPUs (Intel Xeon), summing to 14 min.", "r²SCAN relaxation, 3 runs (22 atoms, 5×5×5 k-mesh, spin-polarised): from 1.7 min (5 steps) to 3.1 min (6 steps) on 16 vCPUs (Intel Xeon), summing to 6.9 min.", "r²SCAN single point with band energies (22 atoms, 7×7×7 k-mesh, bands at 239 k-points, spin-polarised): 3.0 min on 16 vCPUs (Intel Xeon).", "r²SCAN single point with density of states (22 atoms, 4×4×4 k-mesh, 8×8×8 k-mesh for the density of states, spin-polarised): 88 s on 16 vCPUs (Intel Xeon).", "r²SCAN+SOC single point with density of states (22 atoms, 4×4×4 k-mesh, 8×8×8 k-mesh for the density of states): 9.9 min on 16 vCPUs (Intel Xeon).", "Together these used 9.7 vCPU-hours."]}}